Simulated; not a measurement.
{"property": "adsorption energy", "adsorbate": "SiMe3(NMe2)", "adsorbate_name": "(dimethylamino)trimethylsilane", "adsorbate_formula": "C5H15NSi", "surface": "bare β-Ga₂O₃(010)", "series": ["Adsorption of trimethylsilyl compounds, Me3SiX, on bare β-Ga₂O₃(010), changing the group X", "Adsorption of SiMe3(NMe2) on bare oxides, changing the oxide", "Adsorption of SiMe3(NMe2) on β-Ga₂O₃(010), changing how the surface is ended"], "definition": "The energy of the slab with one adsorbate, less those of the relaxed clean slab and the free adsorbate, so that a negative one means binding. It has no zero-point, thermal or spin–orbit term.", "method": "Plane-wave PAW DFT, with a dipole correction and Gaussian smearing of 0.01 eV, extrapolated to none. r²SCAN+rVV10 relaxed the slabs at a cutoff of 570 eV with the Γ point. rev-vdW-DF2, RPBE-D3, HSE06-D3 and ωB97M-V are self-consistent single points on those structures, at 510 eV (570 for ωB97M-V). D3 is the dftd3 library's, with zero damping for RPBE and Becke–Johnson damping for HSE06. The free adsorbate is in a box, at Γ, relaxed from a conformer that the learned potential OrbMol chose. The DFT code's cutoffs are the middle of a smooth edge, and its single points have its search for lower electronic states. The slab's runs have no spin, and that with the adsorbate was tested for a magnetic state.", "slab": "The slab was cut from the bulk crystal, with 6 planes, of which the lowest 2 are held. Its back is bare and relaxed. Its cell has 48 Ga and 72 O, and one adsorbate on one side, which is 0.73 per nm².", "search": "The learned potential PET-MAD with D3 and another learned potential proposed poses from 240 starts and 48 further moves. DFT took a few steps in 10 trials, and went on to relax 4. The search was for the whole molecule, and didn't look for its reactions, whose products may lie much lower. Starts were put in contact, so a barrier may lie between the gas and a structure here.", "known_errors": "Against 25 measured energies of small molecules on bare MgO, TiO₂ and ZnO, r²SCAN+rVV10 passed our check. It missed them by 0.12 eV on average (20% of their mean), always binding too strongly, and changes between like cases by 0.08 eV (23%). The other methods' errors in the energies were 9% in rev-vdW-DF2, 17% in RPBE-D3, 24% in HSE06-D3 and 19% in ωB97M-V. None of those adsorbates had Si, so this case counts as unchecked. In 76 adsorptions of molecules on silicon and, less often, its oxide and nitride, mostly weak ones, the mean differences from our values corrected to CCSD(T) were 8% (0.05 eV) for r²SCAN+rVV10, 10% for rev-vdW-DF2, 12% for ωB97M-V, 15% for RPBE-D3 and 17% for HSE06-D3. In 70 random cases, two searches that were at least as thorough as this one differed by over 0.05 eV in five (by up to 1.2 eV, or about 50%), and in a sixth only one of them found a minimum with the molecule whole. So a lower structure is missed in a few per cent or more. In 25 cases, 1.3 to 2 times the area moved the energy by 0.02 eV on average (1%), and 0.19 at most. In 27 cases on nine crystalline faces, a slab half as thick again moved it by 0.01 eV on average (1%) and 0.08 at most, but on rutile TiO₂(110) the thickness moved it by up to 0.3 eV (12%).", "notes": ["The energies here count from a higher, metastable form."], "adsorption_energy_eV": {"r²SCAN+rVV10": -2.08, "rev-vdW-DF2": -1.76, "RPBE-D3": -1.65, "HSE06-D3": -2.04, "ωB97M-V": -2.11}, "agreement": "The 5 functionals agree on the sign. They span 0.46 eV, or 22% of r²SCAN+rVV10's value.", "log10_of_the_desorption_rate_per_s": {"about": "Only an estimate, which takes the binding energy for the barrier. Its prefactor of 1e16 per second is assumed, and could be off by two or three powers of ten. Each 0.1 eV of error in the energy is about another, and r²SCAN+rVV10 mostly binds too strongly, so the true rate is probably higher, and may lie outside the range. A reaction may come first.", "150 °C": {"r²SCAN+rVV10": -9, "range_over_the_functionals": [-9, -4]}, "300 °C": {"r²SCAN+rVV10": -2, "range_over_the_functionals": [-3, 1]}}, "in_r²SCAN+rVV10": {"geometry": {"about": "A bond here is a distance within 0.4 Å of the sum of two covalent radii, or 0.3 Å with H.", "binding": "Its N is bonded to 1 Ga of the surface.", "bonds_to_the_surface": {"adsorbate N (which had bonds to 2 C and 1 Si) to surface Ga (which had bonds to 3 O)": {"ang": [2.06], "bond_index_ICOBI": [0.52]}}, "height_of_its_lowest_N_over_the_outermost_O_ang": 1.98, "its_most_changed_bonds_free_and_adsorbed_ang": {"Si–N": [[1.735, 1.856]], "C–N": [[1.449, 1.492], [1.449, 1.489]], "Si–C": [[1.869, 1.854], [1.869, 1.858], [1.877, 1.869]]}, "angles_free_and_adsorbed_deg": {"at its bonded N": [[111.6, 120.0, 120.1], [107.8, 107.9, 110.8]]}, "largest_move_in_the_slab_but_for_H_ang": {"Ga": 0.45}, "shortest_distance_to_its_periodic_images_ang": 6.67}, "parts_of_the_energy_eV": {"straining_the_slab": 0.56, "straining_the_adsorbate": 0.34, "joining_the_two_in_those_shapes": -2.98}, "rVV10's_term_within_the_whole_eV": -0.54, "bader_charges_e": {"net_on_the_adsorbate's_atoms": 0.2, "at_its_closest_bonds_before_and_after": {"adsorbate N (which had bonds to 2 C and 1 Si)": [-1.51, -1.44], "surface Ga (which had bonds to 3 O)": [1.85, 1.88]}}, "dipole_of_the_free_adsorbate_debye": 0.21, "shift_of_the_vacuum_level_on_adsorption_eV": -1.24, "other_relaxed_structures": [{"binding": "Its N is bonded to 1 Ga of the surface.", "closest_bonds": ["adsorbate N (which had bonds to 2 C and 1 Si) to surface Ga (which had bonds to 3 O), 2.05 Å"], "energy_from_the_same_zero_eV": -2.05}], "structure": {"about": "In Å, from the slab's nearest atom, with z along the outward normal.", "cell_ang": [[11.595, 0.0, 0.0], [-2.913, 11.854, 0.0], [0.0, 0.0, 29.0]], "adsorbate": ["Si 0.33 0.89 3.01", "C 2.17 0.75 3.11", "H 2.61 0.68 2.12", "H 2.55 1.67 3.58", "H 2.50 -0.09 3.73", "C -0.20 2.52 2.30", "H 0.04 3.31 3.02", "H -1.28 2.58 2.13", "H 0.37 2.78 1.40", "C -0.44 0.70 4.70", "H -1.51 0.95 4.71", "H 0.06 1.40 5.37", "H -0.32 -0.30 5.13", "C 0.37 -1.76 2.40", "N -0.32 -0.51 1.97", "C -1.78 -0.70 2.19", "H 1.44 -1.67 2.21", "H -0.01 -2.60 1.83", "H 0.21 -1.92 3.47", "H -2.34 0.16 1.81", "H -1.99 -0.87 3.24", "H -2.10 -1.60 1.65"], "nearest_atoms_of_the_slab": ["Ga 0.00 0.00 0.00", "O -1.48 1.09 -0.15", "O 1.29 -3.21 -0.02", "O 1.59 0.79 0.00", "O -1.37 -3.51 0.03", "Ga -2.91 -2.71 -0.41", "Ga -1.37 2.92 -0.44", "O -4.12 0.75 0.01", "O 1.48 4.80 0.00", "O 4.29 1.12 0.02", "O -1.45 4.65 -0.02", "Ga 2.90 -2.69 -0.41", "O -0.06 2.80 -1.78", "Ga 1.47 3.77 -1.50", "O -2.77 -1.29 -1.56", "O -4.53 -3.14 0.02", "Ga 0.15 -3.07 -1.48", "Ga -2.96 0.68 -1.46", "O -0.08 -1.16 -1.47", "Ga 2.71 0.69 -1.43", "Ga -1.44 -5.34 -0.39", "Ga 4.38 2.94 -0.40"]}}, "orbital_levels_from_the_vacuum_eV": {"about": "A thin slab's edges differ from a thick crystal's, and may be those of either face. An empty level within 1.2 eV of the vacuum is left out.", "r²SCAN+rVV10": {"clean_slab_over_the_whole_zone": {"highest_filled": -6.41, "lowest_empty": -4.49}, "free_adsorbate": {"highest_filled": -4.97}, "with_the_adsorbate_on_the_mesh": {"highest_filled": -5.17, "lowest_empty": -3.22, "shares_of_those_on_the_adsorbate": [0.0, 0.02]}}, "HSE06": {"clean_slab_over_the_whole_zone": {"highest_filled": -7.19, "lowest_empty": -4.08}, "free_adsorbate": {"highest_filled": -5.67}, "with_the_adsorbate_on_the_mesh": {"highest_filled": -5.98, "lowest_empty": -2.84, "shares_of_those_on_the_adsorbate": [0.0, 0.02]}}}, "runs_below": "They are those on the slab with its adsorbate, and any that ran out of memory. The references' had like inputs, and are left out with their warnings. The first steps were stopped after six on purpose, which the DFT code can call a failure.", "run_times": ["relaxations with a learned potential, and not DFT (142 atoms): 38 s on one shared H100.", "search for poses with the learned potential PET-MAD-S 1.6.0 and D3 (142 atoms): 2,105 s on 16 vCPUs (AMD EPYC).", "r²SCAN+rVV10 first steps from several poses in the DFT code, 3 runs (142 atoms): 183 to 544 s each on 8 vCPUs (AMD EPYC).", "r²SCAN+rVV10 relaxation, 4 runs (142 atoms): 276 to 465 s each on 8 vCPUs (AMD EPYC).", "r²SCAN+rVV10 single point, 2 runs (142 atoms): 178 to 295 s each on 8 vCPUs (AMD EPYC).", "rev-vdW-DF2 and RPBE single points (142 atoms): 68 s on 8 vCPUs (AMD EPYC).", "HSE06 single point (142 atoms): 15 s on one H200.", "ωB97M-V single point (142 atoms): 23 s on one H200."]}